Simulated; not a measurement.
{"title": "A matched pair for the selective deposition of HfO₂: Hf(NMe₂)₄, with BuSH as the inhibitor, on W(110) and on SnO₂", "precursor": "Hf(NMe₂)₄ [tetrakis(dimethylamido)hafnium]", "inhibitor": "BuSH [butanethiol]", "co-reactant": "H₂O [water]", "series": ["Selective deposition: Hf(NMe₂)₄ [tetrakis(dimethylamido)hafnium], after BuSH [butanethiol], on two surfaces. The first is bare W(110), and the second is each member in turn"], "method": "Plane-wave PAW DFT, on periodic slabs. Learned potentials quenched any glass and proposed the poses and paths, and r²SCAN+rVV10 refined the lowest, so it gives the structures, bond lengths and charges. The other functionals' energies are single points on those structures, with hybrids only where the slab has a gap. A lower pose or path may exist, and only a few sorts of first reaction were searched. On a layer those were up to three sorts at what is left of the surface, and one attack on the inhibitor.", "known_errors": "Such calculations failed our test of whether they predict a measured selectivity. A kinetic rule, which we fixed beforehand, turned their energies into a call of growth on one surface, on the other, or with no selectivity. It was right for 22 of 50 published cases (44%), where always saying “no selectivity” is right for 25. Of the 25 selective cases it got 6 and had 3 backwards, and it called 9 of the other 25 selective. Where all the functionals agreed it was right for 19 of 38. On 24 further cases it got 11, as does that same guess. This tests the slabs, the energies and that rule together, and says nothing of any one energy's accuracy. The simpler comparisons of rates that are given here weren't tested themselves, and neither they nor the methods' agreement should be read as a forecast of whether or where a film grows. Each surface is one small, ideal patch, which is taken to stay as it is. A rate is that of the most reactive site that was found, however scarce, so a face with few such sites can seem as reactive as one with many. Steps, grain boundaries, dirt, later reactions, the precursor's decomposition in the gas and the growth of nuclei are left out, so a ratio of first steps' rates isn't a film's selectivity. This method's transition states missed our check against measurements: r²SCAN+rVV10 put 18 of 19, mostly of small molecules on silicon and metals, lower against the gas than experiments do, and was off by 0.38 eV on average (76% of their mean size, or 3.7 decades in a rate at 250 °C), and rev-vdW-DF2 by 0.30 eV (59%). A second check judged r²SCAN+rVV10's mean errors by pass marks that we fixed beforehand. Its measurements are mostly of small molecules, and its desorptions mostly of weakly bound ones, near 200 K. The 55 free-energy barriers to desorption from metals were 22% off, mostly too high, which passes, but is no better than guessing one value for all (rev-vdW-DF2 was 30% off, mostly too low, and misses). Without Au and Ag r²SCAN+rVV10's error is 32%, which would miss. The 31 on bare oxides and graphite were 18% off, which passes (rev-vdW-DF2 was 29% off, and misses). The 20 prefactors of desorption were 1.5 decades off, mostly too high, which only just passes, but is no better than guessing one value for all. The 16 free-energy barriers to a first reaction on metals were 26% off, mostly too low, which misses (rev-vdW-DF2 was 26% off, mostly too low, and misses). The 14 free-energy barriers to a layer's decomposition on metals were 51% off, mostly too high, which misses, and is no better than guessing one value for all (rev-vdW-DF2 was 50% off, and misses). The worst was four times too high, in a perfect layer that left its fragments no free site, and 3 more layers gave no value. The 10 chances that a precursor reacts at a collision were 4.2 decades off, too high in 8, which misses, and is no better than guessing one value for all (rev-vdW-DF2 was 4.0 decades off, too high in 8, and misses). About half of those references are our estimates from the dose that saturates a face, whereas the calculation is for its best site. The 12 chances that H₂ or CH₄ reacts at a collision with a metal were 1.6 decades off, too high in 12, which passes (rev-vdW-DF2 was 1.0 decades off, too high in 10, and passes). The 43 full layers' densities were 27% off, which misses. On metals the outcome was right for 42 of 43 molecules that react on heating, and 18 of 27 that leave whole, which misses. Another 5 of its slowest cases hadn't ended. No rate was checked for a precursor of Mo, Ru or Hf, on a native oxide, or for any precursor on a layer.", "definitions": "Energies are electronic ones, in eV, with no zero-point term. A binding energy, a top and a reaction energy count from the surface and the molecule apart, and are negative where they lie lower. A reaction's top is its highest saddle, or what stands in for one, and its products may lie higher still. Its barrier is that top above the whole molecule's bound state, as it's given. No barrier was searched between that state and the gas or a path's start, so the desorption barrier is taken as the binding's size. A reaction's values are those of the site where its path was followed, and its product may lie lower at another. A table of the fastest reaction's rates takes each method's own fastest at each temperature. But on a layer each reaction's way in from the gas was followed too, and gives the top where it's the harder step. A layer's loss counts from the intact layer, with any co-reactant apart. It's that of one of the better-held molecules, so a weaker one may go sooner, and the last ones later. A method that has no value for it is given r²SCAN+rVV10's in the fates. Those and the uptakes are a freshly dosed layer's, before any co-reactant. A star marks what is bound to the surface, and ·H a molecule or ligand that has taken up a hydrogen.", "rates": {"about": "Rates are by transition-state theory, from each named method's energies on r²SCAN+rVV10's structures, with a value for each temperature. The spread is the range of the methods' logarithms. rev-vdW-DF2 and optB88-vdW are close kin, so their agreement shows little. Gases are ideal, with their translation, rigid rotation, symmetry number and spin. Calculated vibrations are r²SCAN+rVV10's harmonic ones, of the whole molecule and of the surface's light atoms that it engages. A small imaginary one counts as real, and any under 50 cm⁻¹ is raised to that. Estimated vibrations come from a rule of ours, which turns a gas's rigid motions into soft vibrations and is fitted to calculated ones, so their prefactors are only typical ones. On 919 calculated states, most of them outside that fit, it misses the free energy's thermal part by 12% on average (about 13-fold in a rate at 280 °C), and by far more with bulky ligands, so it's shifted to match a like calculated state where there is one. For a bulky precursor that is bonded or reacting on an insulator's layer, that shift instead comes from fits of ours to how tightly its structure is held, made on about 4,000 calculated states. With each face left out in turn, they miss those states' thermal part by 5% on average (about threefold in a rate at 250 °C). They're less sure in the most crowded states, and at a top that is no saddle. On a conductor's layer the same fits are used, and are less sure, since they were made on insulators. They're corrected there by half of their mean miss on the clean face, for that precursor or else for others. Every site is taken to cover 0.2 nm², to match the calculated one, to ignore its neighbours and to trap each molecule that strikes it while it's empty. Desorption follows from that by detailed balance. “At once” marks a constant over kT/h, about 10¹³ s⁻¹, where this theory fails and no spread is given. A reaction's rate is how fast an unreacted site is converted for good, if that were its only reaction. A product can fall back until its by-product leaves, or until a further step uses it up, which is assumed to take a second. Only the time that a site spends unreacted is counted, so a rate can exceed that step's. A reaction with no barrier, whose product lies below the bound molecule, is taken straight from the gas, with no wait as that molecule, so its rate is an upper limit. A layer's group that leaves as a molecule counts as lost only once it's in the gas. An H atom that splits off an arriving molecule on a metal is assumed not to return. The rate includes the wait for a molecule, so it can't exceed the collisions, and methods that all reach that limit may still differ on the barrier. Tunnelling, other conformers and a weakly bound molecule's free gliding are left out, so the spread isn't the whole error. These are single steps on an ideal face, and not rates of growth.", "celsius": [150, 250, 350], "pressures_Pa": {"precursor": 10, "inhibitor": 100, "co-reactant": 100}}, "surfaces": {"W(110)": {"is": "bare W(110)", "work_function_eV": {"r²SCAN+rVV10": 4.99}}, "SnO₂": {"is": "hydroxylated rutile SnO₂(110), with 4.7 terminal OH and 4.7 bridging OH per nm²", "note": "Binding on this face changes with the number of layers. On the bare slab, split water is bound about 0.1 eV (6%) more weakly than with five or six.", "slab's_band_edges_from_the_vacuum_eV": {"r²SCAN+rVV10": {"highest_filled": -7.49, "lowest_empty": -5.2}, "HSE06-D3(BJ)": {"highest_filled": -8.39, "lowest_empty": -5.0}}}}, "precursor_on_the_clean_surfaces": {"W(110)": {"cell": "1.13 nm², 64 atoms before the gas, 3×3 k-points and 510 eV", "whole_molecule": {"held_by": "3 bonds between its Hf and the face's W and 3 bonds between its N and the face's W", "shortest_distances_Å": {"its Hf to the face's W": 2.97, "its N to the face's W": 2.3}, "its_most_stretched_bond": "Hf–N, by 7%", "bader_charge_of_the_bound_molecule_e": -0.37, "binding_energy_eV": {"r²SCAN+rVV10": -4.02, "rev-vdW-DF2": -3.41, "optB88-vdW": -3.36, "spread": "0.66 eV (16%)"}, "vibrations": "calculated", "desorption": {"log10_prefactor_per_second_at_250_C": 23.8, "log10_rate_constant_per_second": {"r²SCAN+rVV10": [-23.7, -14.6, -8.5], "rev-vdW-DF2": [-16.6, -8.8, -3.6], "optB88-vdW": [-15.9, -8.3, -3.2], "spread": [7.8, 6.3, 5.3]}}}, "fastest_reaction_by_r²SCAN+rVV10_at_250_C": {"equation": "Hf(NMe₂)₄ → C₈H₂₃HfN₄* + H*, by C–H scission", "sort": "scission of one of its C–H bonds", "lengths_at_its_top_Å": {"C–H, parting": 1.48}, "bader_charge_of_the_gas's_atoms_at_its_end_e": -1.24, "reaction_energy_eV": {"r²SCAN+rVV10": -4.89, "rev-vdW-DF2": -4.13, "optB88-vdW": -3.96, "spread": "0.93 eV (19%)"}, "vibrations": "calculated", "log10_prefactor_per_second_at_250_C": 13.2}, "other_reactions": [{"equation": "Hf(NMe₂)₄ → Hf(NMe₂)₃* + NMe₂*", "doubts": ["Some of these results are doubtful; see the notes after them."], "r²SCAN+rVV10": {"reaction_energy_eV": -4.24}, "notes_on_the_results": {"doubts": ["At 250 °C its product mostly falls back.", "One of its bonds parts where no saddle was located, so its saddle is that of another stage."]}}]}}, "inhibitor_on_the_clean_surfaces": {"W(110)": {"cell": "1.13 nm², 64 atoms before the gas, 3×3 k-points and 510 eV", "whole_molecule": {"held_by": "2 bonds between its S and the face's W", "shortest_distances_Å": {"its S to the face's W": 2.42}, "bader_charge_of_the_bound_molecule_e": -0.22, "binding_energy_eV": {"r²SCAN+rVV10": -2.16, "rev-vdW-DF2": -1.87, "optB88-vdW": -1.83, "spread": "0.33 eV (15%)"}, "vibrations": "calculated", "desorption": {"log10_prefactor_per_second_at_250_C": 18.3, "log10_rate_constant_per_second": {"r²SCAN+rVV10": [-6.5, -1.8, 1.4], "rev-vdW-DF2": [-3.0, 1.1, 3.8], "optB88-vdW": [-2.5, 1.5, 4.2], "spread": [4.0, 3.3, 2.8]}}}, "fastest_reaction_by_r²SCAN+rVV10_at_250_C": {"equation": "BuSH → SBu* + H*, by S–H scission", "doubts": ["Some of these results are doubtful; see the notes after them."], "sort": "scission of its S–H bond", "bader_charge_of_the_gas's_atoms_at_its_end_e": -1.09, "reaction_energy_eV": {"r²SCAN+rVV10": -3.86, "rev-vdW-DF2": -3.41, "optB88-vdW": -3.32, "spread": "0.54 eV (14%)"}, "vibrations": "calculated", "notes_on_the_results": {"doubts": ["No barrier was found on the path to its product, so its rate is an upper limit."]}}, "other_reactions": [{"equation": "BuSH → C₄H₉* + S* + H*, in which further bonds part too", "doubts": ["Some of these results are doubtful; see the notes after them."], "r²SCAN+rVV10": {"reaction_energy_eV": -5.55}, "notes_on_the_results": {"doubts": ["Bonds other than its own changed too, and the energies include that.", "A path with a saddle 0.62 eV lower was passed over, for its poorer product or its other stages.", "Its reaction energy is that of a lower form of the product, to which no way was calculated."]}}]}, "SnO₂": {"cell": "1.29 nm², 180 atoms before the gas, 1×1 k-points and 540 eV", "whole_molecule": {"held_by": "1 hydrogen bond between its S and the face's H", "shortest_distances_Å": {"its S to the face's H": 2.29}, "bader_charge_of_the_bound_molecule_e": 0.05, "binding_energy_eV": {"r²SCAN+rVV10": -0.67, "rev-vdW-DF2": -0.6, "optB88-vdW": -0.8, "HSE06-D3(BJ)": -0.71, "spread": "0.20 eV (30%)"}, "vibrations": "calculated", "desorption": {"log10_prefactor_per_second_at_250_C": 17.1, "log10_rate_constant_per_second": {"r²SCAN+rVV10": [10.4, 11.7, 12.6], "rev-vdW-DF2": [11.3, 12.4, "at once"], "optB88-vdW": [8.9, 10.5, 11.6], "HSE06-D3(BJ)": [9.9, 11.3, 12.2], "spread": [2.4, 1.9, null]}}}, "fastest_reaction_by_r²SCAN+rVV10_at_250_C": {"equation": "OH* + BuSH → SBu* + H₂O", "sort": "condensation of its S–H with the face's O–H group", "lengths_at_its_top_Å": {"S–H, parting": 1.9, "H–O, forming": 1.02, "Sn–S, forming": 3.11}, "reaction_energy_with_the_by_product_in_the_gas_eV": {"r²SCAN+rVV10": -0.14, "rev-vdW-DF2": -0.15, "optB88-vdW": -0.26, "HSE06-D3(BJ)": -0.37, "spread": "0.23 eV (164%)"}, "the_same_with_the_product_settled_to_a_lower_form_which_the_rates_do_not_use_eV": {"r²SCAN+rVV10": -0.26, "rev-vdW-DF2": -0.26, "optB88-vdW": -0.36, "HSE06-D3(BJ)": -0.49, "spread": "0.23 eV (88%)"}, "desorption_barrier_of_the_by_product_eV": {"r²SCAN+rVV10": 0.58, "rev-vdW-DF2": 0.52, "optB88-vdW": 0.56, "HSE06-D3(BJ)": 0.55, "spread": "0.06 eV (10%)"}, "vibrations": "calculated", "log10_prefactor_per_second_at_250_C": 11.3}}}, "inhibitor_layers": {"W(110)": {"form": "a layer of C₄H₉S from BuSH, held by S–W bonds (BuSH → C₄H₉S* + ½ H₂)", "molecules_in_the_cell": 9, "molecules_per_nm2": 6.1, "height_Å": 8.1, "bonds_to_the_face": {"S–W": {"for_each_molecule": 2.9, "mean_Å": 2.48}}, "share_of_the_face_hidden_from_above": 0.99, "widest_opening_from_above_Å": 0.4, "widest_opening_with_one_missing_Å": 3.0, "energy_of_adding_the_first_eV": {"r²SCAN+rVV10": -2.84, "rev-vdW-DF2": -2.58, "optB88-vdW": -2.56, "spread": "0.28 eV (10%)"}, "loss_by_heat": {"equation": "C₄H₉S* → C₄H₉* + S*", "doubts": ["Some of these results are doubtful; see the notes after them."], "vibrations": "calculated and estimated", "notes_on_the_results": {"doubts": ["By r²SCAN+rVV10 at 250 °C its product mostly falls back, so its rate of crossing is an upper limit on its decomposing by this path.", "In C₄H₉S* → C₄H₉* + S* nothing was followed to the gas. Its products were reached by no joined path, and may still lie far above their lowest places. So the molecule may decompose nearly as fast as it crosses that top.", "Its reaction energy is that of a lower form of the product, to which no way was calculated.", "The layer is crowded, in that its weakest molecule gains 0.6 eV less than a lone one in r²SCAN+rVV10. Any one molecule's loss can relieve that, so a fast loss may only thin the layer."]}}, "loss_by_H₂O": {"equation": "C₄H₉S* + H₂O → BuSH + OH*", "doubts": ["Some of these results are doubtful; see the notes after them."], "note": "In r²SCAN+rVV10 its top is crossed far faster than this, and the rate is set by the escape of what leaves.", "vibrations": "calculated", "notes_on_the_results": {"doubts": ["This is of H₂O's binding. The face has rearranged under the bound molecule, in that 1 of its W–S bonds parted. The binding includes that, and no barrier to it was searched for.", "The layer is crowded, in that its weakest molecule gains 0.6 eV less than a lone one in r²SCAN+rVV10. Any one molecule's loss can relieve that, so a fast loss may only thin the layer."]}}}, "SnO₂": {"form": "a layer of C₄H₉S from BuSH, held by S–Sn bonds, in place of some of the face's OH (BuSH + OH* → C₄H₉S* + H₂O)", "molecules_in_the_cell": 4, "molecules_per_nm2": 3.1, "height_Å": 4.2, "bonds_to_the_face": {"S–Sn": {"for_each_molecule": 1.0, "mean_Å": 2.48}}, "share_of_the_face_hidden_from_above": 0.9, "widest_opening_from_above_Å": 1.3, "widest_opening_with_one_missing_Å": 4.3, "face's_protons_left_in_the_cell": {"O–H": 8}, "energy_of_adding_the_first_eV": {"r²SCAN+rVV10": -0.26, "rev-vdW-DF2": -0.27, "optB88-vdW": -0.37, "HSE06-D3(BJ)": -0.49, "spread": "0.23 eV (88%)"}, "notes_on_the_results": {"doubts": ["By r²SCAN+rVV10 this form wouldn't be taken up in 100 s at 100 Pa and then stay for a second, between 100 and 300 °C, so the layer may not form."]}}}, "precursor_on_a_full_layer": {"W(110)": {"note": "These take the layer as given, though r²SCAN+rVV10 doesn't show it to stay at 150 or 250 or 350 °C.", "cell": "1.48 nm², with 210 atoms in the slab and its layer, 2×2 k-points and a cutoff of 510 eV", "whole_molecule": {"held_by": "no bond or hydrogen bond, going by distances", "shortest_distances_Å": {"its H to an inhibitor's H": 2.23}, "height_of_its_Hf_above_the_undisturbed_layer's_highest_heavy_atom_Å": 4.3, "bader_charge_of_the_bound_molecule_e": 0.01, "binding_energy_eV": {"r²SCAN+rVV10": -0.49, "rev-vdW-DF2": -0.42, "optB88-vdW": -0.67, "spread": "0.25 eV (51%)"}, "vibrations": "estimated", "desorption": {"log10_rate_constant_per_second": {"r²SCAN+rVV10": ["at once", "at once", "at once"], "rev-vdW-DF2": ["at once", "at once", "at once"], "optB88-vdW": [12.4, "at once", "at once"]}}}}, "SnO₂": "It wasn't calculated, since this layer isn't shown to stay at any of these temperatures, by any of the methods."}, "precursor_on_a_layer_with_one_molecule_missing": {"W(110)": {"note": "These take the layer as given, though r²SCAN+rVV10 doesn't show it to stay at 150 or 250 or 350 °C.", "cell": "1.48 nm², with 196 atoms in the slab and its layer, 2×2 k-points and a cutoff of 510 eV", "whole_molecule": {"held_by": "no bond or hydrogen bond, going by distances", "shortest_distances_Å": {"its N to an inhibitor's H": 2.6}, "height_of_its_Hf_above_the_undisturbed_layer's_highest_heavy_atom_Å": 3.1, "bader_charge_of_the_bound_molecule_e": 0.01, "binding_energy_eV": {"r²SCAN+rVV10": -0.66, "rev-vdW-DF2": -0.57, "optB88-vdW": -0.87, "spread": "0.30 eV (45%)"}, "vibrations": "estimated", "desorption": {"log10_rate_constant_per_second": {"r²SCAN+rVV10": [12.6, "at once", "at once"], "rev-vdW-DF2": ["at once", "at once", "at once"], "optB88-vdW": [10.1, 11.8, 13.0]}}}, "fastest_reaction_by_r²SCAN+rVV10_at_250_C": {"equation": "Hf(NMe₂)₄ → C₈H₂₃HfN₄* + H*, by C–H scission", "doubts": ["Its way in between the inhibitors wasn't followed all the way from the gas, and may have a higher point.", "Some of these results are doubtful; see the notes after them."], "sort": "scission of one of its C–H bonds", "lengths_at_its_top_Å": {"C–H, parting": 1.94}, "reaction_energy_eV": {"r²SCAN+rVV10": 0.34, "rev-vdW-DF2": 0.52, "optB88-vdW": 0.22, "spread": "0.30 eV (88%)"}, "vibrations": "estimated", "log10_prefactor_per_second_at_250_C": 8.5, "notes_on_the_results": {"doubts": ["Its saddle wasn't followed down to the reactants and the products.", "Its product has a HfC₈H₂₃N₄ with no bond to the face or the layer. Whether that would stay wasn't calculated.", "The search met a form of the layer that lies 0.20 eV below the one that it was given, and its energies count from that."]}}, "notes_on_the_results": {"doubts": ["The search met a form of the layer that lies 0.20 eV below the one that it was given, and its energies count from that."]}}, "SnO₂": "It wasn't calculated, since this layer isn't shown to stay at any of these temperatures, by any of the methods."}, "comparison": {"about": "These are calculated steps on ideal slabs, and no forecast of whether or where a film grows, even where the methods agree. A rule that we built on such steps called 22 of 50 published cases of selective deposition rightly (44%), where always saying “no selectivity” gets 25. What follows comes from the same states as the rates above. The precursor's uptake is how often an empty site gains it for at least a second. Where the bound molecule stays that long, every collision is assumed to count, less any that a calculated saddle before that state turns back. Otherwise it's the collisions times the chance of its likeliest reaction that leaves its central atom there. It has a range where a product can fall back or carry that atom off, or where the whole molecule, if it ignored its neighbours, would fill most sites but leaves within a second, as the further step that uses that state up takes a second or no time. Where r²SCAN+rVV10 has a by-product leave within that second, its calculated exit is the further step, and gives no range. By our own criterion the inhibitor stays where a lone molecule takes the layer's form within 100 s at 100 Pa, and then can't return to the gas within a second. A form that loses an H to a metal, or an acidic one to a bare metallic nitride's N or a metal's adsorbed O (whose hop to the metal is assumed), stays instead unless it's over 0.2 eV uphill in free energy, with that H adsorbed or gone as H₂ at 0.1 Pa, and always where we lack the H's energy. The layer is then taken to be complete, unless heat removes one of its molecules, or takes one over the top of a scission on a metal (other than a β hydrogen's), within a second, which may only thin it, and the precursor then has no rate. Nor has it where a form that wouldn't last crosses such a top, or loses one of two fragments other than H, sooner than it returns to the gas. Otherwise, where no form stays the surface is taken to be clean, though a few molecules may still break there, and where only another form does, whose layer wasn't calculated, the precursor has no rate. A layer is full by our own cut-off on what a further molecule gains, and a missing molecule's site is as it was before the inhibitor came. Further bonds, cross-links and reactions of a molecule's leftover ligands are left out, and only a few sorts of loss were searched. A form that has given off a by-product is assumed not to return, though on a hydroxylated oxide it might, by taking a neighbouring OH's proton.", "the_inhibitor's_fate": {"W(110)": {"r²SCAN+rVV10": ["thins or decomposes", "thins or decomposes", "thins or decomposes"], "rev-vdW-DF2": ["thins or decomposes", "thins or decomposes", "thins or decomposes"], "optB88-vdW": ["thins or decomposes", "thins or decomposes", "thins or decomposes"]}, "SnO₂": {"r²SCAN+rVV10": ["reacts too slowly to stay", "reacts too slowly to stay", "reacts too slowly to stay"], "rev-vdW-DF2": ["reacts too slowly to stay", "reacts too slowly to stay", "reacts too slowly to stay"], "optB88-vdW": ["reacts too slowly to stay", "reacts too slowly to stay", "reacts too slowly to stay"], "HSE06-D3(BJ)": ["reacts too slowly to stay", "reacts too slowly to stay", "reacts too slowly to stay"]}}, "log10_of_the_precursor's_uptake_on_W(110)_over_that_on_SnO₂": {"without the inhibitor": {"r²SCAN+rVV10": [0.0, 0.0, 0.0], "rev-vdW-DF2": [0.0, 0.0, 0.0], "optB88-vdW": [0.0, 0.0, 0.0], "spread": [0.0, 0.0, 0.0]}}, "at_250_C": {"without the inhibitor": "By r²SCAN+rVV10, on W(110) the precursor binds by 4.0 eV and stays, and is assumed to be taken up at every collision, which is an upper limit, as any barrier on its way in is left out. On SnO₂ the precursor is taken up by reacting (O–H* + Hf(NMe₂)₄ → O–Hf(NMe₂)₃* + HNMe₂), at about 10^4 s⁻¹. On SnO₂ DFT didn't search for a barrier on the way to that path's start, so the rate may be too high. Its calculated uptake is within tenfold on the two by all 3 methods. It's over 1 s⁻¹ on both by all 3 methods."}}, "run_times": {"about": "Measured hours of all the calculations that this pair draws on, most of which other records share. A card is a GPU.", "programs": ["dft", "dft", "PET-MAD-S 1.6.0", "dft-python", "simple-dftd3 1.7"], "r²SCAN+rVV10": {"core_hours": 1902.58}, "rev-vdW-DF2": {"core_hours": 249.68}, "optB88-vdW": {"core_hours": 262.0}, "HSE06-D3(BJ)": {"core_hours": 66.15, "card_hours": 0.01}, "searches, and other runs": {"core_hours": 660.33, "card_hours": 0.21}}}